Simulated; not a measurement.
{"formula": "Ta5Nb2Co6", "space_group": "R-3m", "property": "plasma frequency and Fermi velocity", "method": {"name": "r²SCAN", "program": "The DFT code and BoltzTraP2 26.3.1", "known_error": "In our tests on 28 metals, its plasma frequencies missed the measured ones by 13% in the median and were mostly too high, most of all in the magnets Fe and FeSn, at 1.7 and 2.6 times the measured."}, "notes": ["BoltzTraP2 interpolated the bands from 9198 irreducible k-points. The sums over the Fermi surface are at 300 K, without spin–orbit coupling, averaged over magnetic domains. The plasma frequency is Drude's, unscreened. All electrons are taken to have one mean free path λ, which isn't calculated. Correlations that make electrons heavier are left out.", "These are the figures of the magnetic order that is given, and can change much with that order.", "The remaining notes are on the crystal's structure and ground state.", "r²SCAN puts the magnetic metals Cr, Fe and Co too low in energy beside many of their compounds, so one that has been made can seem unstable, most of all where that element is among its competing phases."], "caution": "The crystal's structure or ground state is in some doubt; see the notes after the results.", "values": {"plasma_frequency_eV": 1.88, "rms_fermi_velocity_1e5_m_per_s": 1.4, "resistivity_times_mean_free_path_1e-16_ohm_m2": 21.3, "lowest_plasma_frequency_eV": 1.85, "highest_plasma_frequency_eV": 1.93, "resistivity_times_mean_free_path_along_best_axis_1e-16_ohm_m2": 20.4, "resistivity_times_mean_free_path_along_worst_axis_1e-16_ohm_m2": 21.8}, "structure": {"cell": {"a": 4.965, "c": 25.887}, "sites": [["Ta", "3a", 0, 0, 0], ["Ta", "6c", 0, 0, 0.1656], ["Ta", "6c", 0, 0, 0.3464], ["Nb", "6c", 0, 0, 0.451], ["Co", "18h", 0.1618, 0.8382, 0.7446]], "relaxed_in": "r²SCAN", "starting_structure": "a calculated one from the Open Quantum Materials Database"}, "ground_state": {"method": "r²SCAN", "program": "dft", "energy_above_hull_meV_per_atom": 47, "magnetic_order": "antiferromagnetic", "kind_of_order_is_decided_in_this_method": false}, "notes_on_the_results": {"notes": ["The plasma frequency is 1.85 eV in the ab plane and 1.93 along c, with a root mean square of 1.88. On their own k-mesh, these sums have 0.97 states per eV and atom at the Fermi level.", "The resistivity times λ is 21.8 × 10⁻¹⁶ Ω m² in the ab plane and 20.4 along c, with a harmonic mean of 21.3.", "The remaining notes are on the crystal's structure and ground state.", "The magnetic order is undecided, since the lowest states are too close to rank with confidence. DFT often gives a metal weak moments that the real one lacks, so this one's may not be real.", "In its magnetic order, a distortion strains the crystal by up to 0.2%, which is averaged out in the structure that is given."]}, "run_times": {"this_property": ["r²SCAN single point with band energies, 70 runs (26 atoms, 250 k-points, spin-polarised): from 96 s (bands at 168 k-points) to 7.5 min (bands at 232 k-points) on 16 vCPUs, summing to 3.9 h.", "BoltzTraP2, band interpolation and Boltzmann transport, 4 runs (26 atoms): from 9 s (30 bands, 63 irreducible k-points) to 18 s (32 bands, 1,162 irreducible k-points) on 4 vCPUs (AMD EPYC), summing to 47 s.", "BoltzTraP2, band interpolation and Boltzmann transport, 2 runs (26 atoms, 32 bands): 39 s (3,318 irreducible k-points) and 4.7 min (9,198 irreducible k-points) on 32 vCPUs.", "Together these used 65 vCPU-hours."]}}